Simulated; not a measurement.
{"formula": "PbTiO3", "space_group": "Imma", "property": "Bader charges", "method": {"name": "r²SCAN, with Bader's analysis of the density", "program": "our DFT code", "known_error": "In our tests on over 100 crystals, our DFT code's and VASP's mean charges of an element differed by 0.01 e in the median, and by about 0.3 e at most, in perchlorates, where our DFT code's match a calculation with all the electrons."}, "notes": ["A Bader charge is not an oxidation state: in a salt it's usually smaller, and in an alloy it also counts how the atoms share the space.", "Our own script averages the atoms' charges, and gives any maximum of the density on a bond between two like atoms of a non-metal or metalloid to those atoms.", "The values leave out spin–orbit coupling.", "The remaining notes are on the crystal's structure and ground state.", "A real form can lie above another if it is made at high pressure or temperature. DFT can also misrank two forms, as r²SCAN puts rutile above anatase, and hcp Co above bcc.", "The gap in r²SCAN is typically 20 to 30% too narrow, by our tests."], "caution": "The crystal's structure or ground state is in some doubt; see the notes after the results.", "structure": {"cell": {"a": 5.564, "b": 7.861, "c": 5.57}, "sites": [["Pb", "4e", 0, 0.25, 0.4992], ["Ti", "4a", 0, 0, 0], ["O", "4e", 0, 0.25, 0.9778], ["O", "8g", 0.25, 0.0114, 0.25]], "relaxed_in": "r²SCAN", "starting_structure": "a calculated one from the Open Quantum Materials Database"}, "values": {"mean_charges_e": {"Pb": 1.45, "Ti": 2.35, "O": -1.26}, "mean_basin_volumes_Å3": {"Pb": 18.5, "Ti": 6.8, "O": 11.9}}, "ground_state": {"method": "r²SCAN", "program": "our DFT code", "energy_above_hull_meV_per_atom": 29, "magnetic_order": "none"}, "notes_on_the_results": {"notes": ["The remaining notes are on the crystal's structure and ground state.", "The crystal's relaxation began in space group Pnma with 20 atoms in the primitive cell, and ended within 0.03 Å of the higher symmetry of space group Imma.", "The crystal lies 29 meV per atom above another structure of this formula, a measured one (COD 2107521) in space group P4mm."]}, "run_times": {"this_property": ["Our DFT code, r²SCAN single point with Bader charges (10 atoms, 300 k-points): 13 s on 4 vCPUs (AMD EPYC)."]}}